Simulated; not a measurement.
{"formula": "Au3NbTe4", "space_group": "P-43m", "property": "self-trapping of a carrier as a small polaron", "of": {"carrier": "hole"}, "method": {"name": "r²SCAN+rVV10 supercell at one k-point, searched from several distortions in PBEsol, with the carrier's self-interaction avoided by taking its energy from an orbital of the distorted, neutral cell and its forces from a run with a twentieth of it", "program": "VASP 6.6.1, with our DFT code for the permittivities", "known_error": "In 34 cases in oxides and halides, of which only three were free holes, it agreed with measurement on whether a carrier traps itself."}, "notes": ["A starting distortion around a single atom was calculated for Te and Au, and for no other element.", "The values leave out spin–orbit coupling.", "The remaining notes are on the crystal's structure and ground state.", "Without spin–orbit coupling, a narrow gap in r²SCAN+rVV10 of a compound of Sb, Te, Hg or Tl can be too wide as well as too narrow."], "structure": {"cell": {"a": 6.209}, "sites": [["Au", "3c", 0, 0.5, 0.5], ["Nb", "1b", 0.5, 0.5, 0.5], ["Te", "4e", 0.2462, 0.2462, 0.2462]], "relaxed_in": "r²SCAN+rVV10", "starting_structure": "a calculated one from the Alexandria database"}, "values": {"trapping_energy_eV": 0.0}, "ground_state": {"method": "r²SCAN+rVV10", "program": "our DFT code", "energy_above_hull_meV_per_atom": 1, "magnetic_order": "none"}, "notes_on_the_results": {"notes": ["The supercell has 48 atoms, and its images lie 10.8 Å apart. In that cell, at one mean-value k-point, away from Γ, VASP relaxed four starting distortions with PBEsol, in which none bound the hole, and then the likeliest of them with r²SCAN+rVV10. In r²SCAN+rVV10, at that k-point, the undistorted cell's highest filled orbital is 55% on Te and 43% on Au, counting only what lies within spheres about the atoms.", "No self-trapped hole was found. From the likeliest starting structure it spread too far to count as localised in both functionals, even when the forces that it exerts on the atoms were artificially increased. So the trapping energy is given as 0. A large polaron, wider than the cell, isn't ruled out."]}, "run_times": {"this_property": ["Our DFT code, r²SCAN single point, 2 runs (8 atoms): 8 s (54 k-points) and 11 s (256 k-points) on 4 vCPUs (AMD EPYC).", "Our DFT code, r²SCAN single point with band energies, 2 runs (8 atoms, 54 k-points): 11 s (bands at 14 k-points) and 13 s (bands at 19 k-points) on 4 vCPUs (AMD EPYC).", "Our DFT code, r²SCAN DFPT Γ-point phonons, permittivity and Born charges with their ground state (8 atoms, 5×5×5 k-mesh, further k-points of its own for the field's response): 48 s on 16 vCPUs (AMD EPYC)."]}}